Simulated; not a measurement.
{"formula": "NaInSnCl4", "space_group": "P2_1/m", "property": "orbital make-up of the electronic states", "method": {"name": "r²SCAN+rVV10, with Löwdin's projections of the states", "program": "our DFT code", "known_error": "In our tests on 61 crystals, our DFT code and VASP agreed within 0.05 eV on a centre and 1 point on a share nine times in ten, but another choice of orbitals often changes a share by 10 to 60% of itself, and typically moves a centre by 0.1 eV, or by 0.3 for an early metal's d and 0.7 for a metal's p."}, "notes": ["Our DFT code projects the states on free atoms' orbitals, made orthogonal by Löwdin's method, and our own script averages over energy, so counts and shares are approximate.", "A shell's centre is the mean energy of the middle 80% of its filled states, over all its element's atoms, and its marks are the means around their 10% and 90% points. Its count includes its share of the bonds, so a formally empty shell has one too.", "Energies are from the valence-band top, and states are counted down to −17 eV. A shell may have gaps between its marks, so its centre is a mean and needn't be a level. Weight in a distant band can pull a mark far out, and the centre too.", "The shares of the highest filled and the lowest empty state are means over any states that are degenerate with them. Those within 0.3 eV can differ, since a flatter band nearby can outweigh that state.", "The rest of the states lies in shells that aren't named, such as most elements' outer s, or in no orbital, as between the atoms. Most metals' empty p shells aren't projected on, so their neighbours' counts and shares take in part of that weight.", "These states are calculated without spin–orbit coupling, which would split In 5p and Sn 5p.", "The remaining notes are on the crystal's structure and ground state.", "The gap of a halide in r²SCAN+rVV10 is typically 25 to 35% too narrow, by our tests."], "values": {"filled_shells": {"In 5s": {"electrons_per_atom": 1.9, "centre_eV": -2.03, "lower_mark_eV": -4.4, "upper_mark_eV": -0.2}, "In 5p": {"electrons_per_atom": 0.8, "centre_eV": null, "lower_mark_eV": null, "upper_mark_eV": -0.5}, "Sn 5s": {"electrons_per_atom": 1.8, "centre_eV": -5.13, "lower_mark_eV": -9.0, "upper_mark_eV": -1.1}, "Sn 5p": {"electrons_per_atom": 1.5, "centre_eV": null, "lower_mark_eV": null, "upper_mark_eV": -1.2}, "Cl 3p": {"electrons_per_atom": 5.5, "centre_eV": -2.75, "lower_mark_eV": -4.3, "upper_mark_eV": -1.5}}, "shares_within_0.3_eV_of_the_valence_band_top_percent": {"In 5s": 48, "Cl 3p": 38, "In 5p": 6, "Sn 5s": 5, "Sn 5p": 2, "the rest": 2}, "shares_within_0.3_eV_of_the_conduction_band_bottom_percent": {"Sn 5p": 44, "In 5p": 28, "Cl 3p": 11, "Sn 5s": 3, "In 5s": 1, "the rest": 13}, "shares_of_the_highest_filled_state_percent": {"In 5s": 46, "Cl 3p": 40, "Sn 5s": 8, "In 5p": 4, "Sn 5p": 2, "the rest": 1}, "shares_of_the_lowest_empty_state_percent": {"Sn 5p": 49, "In 5p": 23, "Cl 3p": 9, "Sn 5s": 1, "the rest": 17}}, "structure": {"cell": {"a": 8.191, "b": 6.779, "c": 8.036, "beta": 106.78}, "sites": [["Na", "2e", 0.1985, 0.25, 0.1907], ["In", "2e", 0.4995, 0.25, 0.7926], ["Sn", "2e", 0.0213, 0.25, 0.7047], ["Cl", "2e", 0.4913, 0.25, 0.1279], ["Cl", "2e", 0.883, 0.25, 0.967], ["Cl", "4f", 0.1957, 0.5018, 0.445]], "relaxed_in": "r²SCAN+rVV10", "starting_structure": "a calculated one from the Alexandria database"}, "ground_state": {"method": "r²SCAN+rVV10", "program": "our DFT code", "energy_above_hull_meV_per_atom": 128, "magnetic_order": "none"}, "notes_on_the_results": {"notes": ["Part of In 5p lies far down, among the s bands, which pull its lower mark down to −14.8 eV, and can pull its centre too, which comes out at −4.33 eV, so neither is given as a value.", "Part of Sn 5p lies far down, among the s bands, which pull its lower mark down to −15.2 eV, and can pull its centre too, which comes out at −4.68 eV, so neither is given as a value."]}, "run_times": {"this_property": ["Our DFT code, r²SCAN+rVV10 single point with density of states (14 atoms, 4×4×4 k-mesh, 448-point k-mesh for the density of states): 55 s on 16 vCPUs (Intel Xeon)."]}}